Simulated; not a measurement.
{"material": "amorphous SiO₂/largely crystalline HfO₂ with an oxide layer of 75% Sc and 25% In", "family": "dipole layers between amorphous silica and largely crystalline hafnia", "design": {"dopant": "Sc", "codopant": "In", "share": 25}, "added_cations_1e14_per_cm2": {"In": 1.81, "Sc": 5.44}, "method": "Learned potentials made this structure. NEP89 quenched the two films, and PET-MAD relaxed them, and then, with every mass set to 25 u, melted the middle of the stack at 5000 K, held it at 3200 K for 4.5 ps, cooled it to 1400 K in 9 ps and then to 100 K, and relaxed it. r²SCAN at 500 eV (PAW, Γ point, dipole correction) then relaxed it for up to 12 steps, towards 0.12 eV/Å. Atoms tagged 0 stayed where the potentials put them, and those tagged 2 moved as one body. The undoped stacks' and crystalline oxides' values were calculated beforehand in the DFT code, with the same PAW files. A threshold shift is the vacuum step of a blank, which is the same stack with a layer of HfO₂, less this stack's.", "check_against_measurements": "This method missed its check: for six elements, differences between mean shifts were 0.32 V off, where 0.25 was allowed and predicting no change gives 0.44. That supports a large change's direction, and not its size. The other quantities are unchecked. No measured shift was compared for In. Measured with Sc alone, in other stacks: −0.05 V for a whole film of its oxide, with fixed charge taken out (Adachi et al., ECS Transactions 11(4), 157, 2007).", "limits": "There is no silicon channel, gate metal or fixed charge, and the layer was put at the interface by hand. The potentials have no explicit long-range electrostatics. PET-MAD's energies favour large dipoles more than r²SCAN's do, so it probably exaggerates differences between layers. The slab's free faces can set its gap. The melt's height is fixed by an assumed volume for each oxide, which the added thickness mostly repeats.", "note": "This is one small glass. Its step scatters from glass to glass by 0.6 to 1.2 V, depending on the layer, so only the mean of many is a prediction. A state's shares are as the DFT code divides it among the atoms, and another division would give other shares.", "zero_of_the_shifts": "The blank only adds HfO₂ to HfO₂, which should shift nothing, yet its vacuum step lies 0.26 ± 0.05 V from that of the stack with no layer, for an unknown cause. So the zero of these shifts is unsure by about that much, and those from the blank were mostly more negative than the measured ones. This layer's mean shift is negative from the blank and positive from the stack with no layer, so the calculation doesn't show which way it moves a threshold.", "threshold_shift_of_all_cells_V": {"mean": -0.006, "standard_error": 0.071, "cells": 124, "mean_from_the_stack_with_no_layer": 0.261}, "r2SCAN": {"vacuum_step_hafnia_less_silica_eV": -1.276, "slab_gap_eV": 3.486, "highest_filled_state_shares": {"Si": 0.02, "O": 0.95, "Hf": 0.0, "Sc": 0.03, "In": 0.0}, "lowest_empty_state_shares": {"Si": 0.02, "O": 0.5, "Hf": 0.09, "Sc": 0.07, "In": 0.32}, "threshold_shift_V": -0.556, "largest_force_left_eV_per_angstrom": 1.034, "dopants": {"In": {"effective_coordination_number": 4.8, "oxygen_bond_angstrom": 2.133, "share_of_its_oxygens_on_Si": 0.2, "share_of_its_oxygens_on_Hf": 0.7}, "Sc": {"effective_coordination_number": 5.08, "oxygen_bond_angstrom": 2.094, "share_of_its_oxygens_on_Si": 0.32, "share_of_its_oxygens_on_Hf": 0.59}}, "Si_O_Si_bridges": 46, "oxygens_on_one_Si": 5, "O_O_bonds": 0}, "structure_from_the_learned_potentials": {"cell_angstrom": [10.5, 10.5, 29.0], "elements": "Si O O O O Si O Si O O O O O O O O Si O O O O Si Si O Si Si Si Si O O O O O O O O O Si O O O Si Si O O O Si O Si Si Si Si O O Si O O O O O O O Si Si O O Si Si O Si O O Hf O O O Hf O O Hf O Hf Hf Hf O O O Hf Hf Hf O O O O O O O O O O O Hf O Hf Hf O O O Hf Hf O Hf O Hf O O O O O Hf Hf O O O O O Hf O O O O Hf Hf O Hf O O O O O O O Hf Hf Sc Sc O In O O Sc O O In O Sc Sc Sc O O O O O O", "tags": "11111001100110100000000001110111011111111100100110011011011010110000000121211111112121121212121212212222112111111121222221222111221221112222122211111111111111111111", "positions_angstrom": [[1.73, 9.425, 11.42], [5.902, 4.236, 11.606], [7.952, 9.466, 12.825], [2.227, 7.852, 11.287], [4.092, 0.248, 10.352], [8.188, 0.898, 6.913], [1.486, 5.811, 5.265], [4.12, 0.83, 11.862], [0.7, 5.751, 11.984], [5.612, 6.841, 7.261], [10.018, 4.666, 8.524], [8.115, 3.262, 10.186], [7.994, 6.588, 16.233], [2.063, 1.444, 7.884], [8.862, 8.892, 10.457], [3.98, 1.221, 5.936], [5.26, 0.381, 6.507], [0.76, 6.857, 7.58], [5.217, 0.581, 8.107], [10.128, 4.132, 6.017], [8.543, 2.496, 7.24], [6.962, 6.324, 8.06], [1.515, 7.2, 6.174], [6.756, 0.891, 6.101], [4.861, 9.972, 9.215], [2.078, 6.198, 11.238], [9.214, 2.156, 10.756], [7.267, 0.482, 12.736], [9.312, 0.175, 5.939], [3.896, 2.466, 11.752], [8.394, 5.344, 11.605], [3.362, 5.252, 11.696], [3.102, 7.544, 6.387], [0.252, 9.477, 12.194], [2.73, 10.432, 12.34], [3.357, 8.005, 18.005], [6.278, 9.413, 9.844], [0.118, 3.125, 13.445], [1.555, 10.205, 10.007], [10.244, 1.544, 9.58], [6.714, 5.491, 9.47], [3.075, 2.936, 14.489], [1.259, 4.335, 5.978], [4.125, 8.691, 8.522], [1.774, 5.773, 9.719], [7.865, 5.227, 7.194], [2.407, 1.551, 6.254], [9.351, 7.347, 12.81], [9.673, 5.779, 12.504], [0.943, 5.465, 8.401], [9.067, 4.085, 7.273], [7.77, 9.144, 9.252], [7.49, 1.135, 14.163], [0.387, 9.993, 7.804], [9.227, 8.812, 12.051], [9.794, 4.632, 13.756], [1.448, 0.438, 5.558], [8.202, 1.107, 11.503], [4.263, 3.922, 13.822], [7.754, 7.709, 8.492], [10.202, 2.829, 11.888], [8.077, 10.421, 8.259], [7.26, 4.571, 10.707], [4.364, 4.01, 12.158], [0.643, 8.482, 5.621], [5.111, 9.277, 6.182], [0.287, 9.986, 6.18], [4.492, 8.036, 7.065], [2.027, 2.975, 5.52], [0.948, 0.635, 8.805], [1.867, 4.512, 7.481], [2.798, 6.138, 16.03], [8.458, 9.827, 22.197], [8.702, 9.884, 20.041], [4.577, 9.82, 23.683], [5.985, 2.844, 19.63], [10.134, 1.082, 19.583], [5.632, 0.506, 12.416], [5.182, 6.664, 15.409], [1.681, 6.245, 17.644], [3.377, 4.709, 18.149], [4.708, 8.011, 19.54], [0.623, 1.065, 23.294], [2.181, 9.835, 18.289], [7.342, 1.078, 21.914], [8.712, 2.789, 19.953], [6.01, 6.342, 19.778], [5.874, 1.073, 23.308], [7.455, 6.348, 18.376], [3.215, 6.311, 22.203], [3.447, 9.815, 19.982], [1.768, 9.813, 23.721], [8.719, 6.32, 20.084], [4.577, 6.314, 23.685], [3.56, 6.35, 20.148], [1.769, 6.31, 23.722], [10.245, 1.986, 14.475], [7.022, 6.326, 23.735], [1.772, 2.812, 23.721], [0.803, 8.27, 17.797], [4.627, 4.57, 21.72], [0.625, 8.063, 23.298], [4.623, 1.068, 21.722], [0.624, 4.563, 23.297], [2.202, 2.849, 18.352], [0.729, 6.302, 19.573], [4.58, 2.822, 23.676], [6.213, 8.049, 17.879], [7.5, 2.815, 18.18], [10.173, 8.062, 19.669], [0.78, 2.836, 19.887], [4.904, 1.107, 19.588], [3.457, 2.823, 20.018], [10.127, 4.543, 19.617], [9.87, 1.077, 21.71], [8.655, 4.641, 18.185], [9.874, 8.072, 21.714], [4.627, 8.063, 21.725], [9.827, 9.827, 23.668], [5.874, 4.573, 23.31], [8.46, 6.326, 22.203], [2.638, 9.952, 16.283], [7.345, 8.075, 21.917], [7.023, 2.824, 23.73], [7.02, 9.824, 23.727], [1.053, 1.132, 18.047], [4.789, 4.666, 19.592], [3.44, 1.348, 14.39], [2.096, 1.063, 21.906], [9.828, 6.321, 23.676], [2.267, 8.419, 14.193], [8.458, 2.827, 22.199], [3.213, 9.814, 22.204], [0.738, 9.813, 19.821], [7.479, 9.837, 18.323], [5.138, 9.376, 15.416], [9.872, 4.575, 21.714], [2.101, 8.062, 21.913], [7.345, 4.58, 21.919], [2.097, 4.562, 21.908], [8.742, 1.042, 18.02], [9.83, 2.823, 23.67], [5.876, 8.07, 23.312], [3.213, 2.815, 22.199], [9.721, 8.209, 16.35], [1.635, 10.152, 14.519], [1.725, 3.362, 13.66], [9.214, 4.808, 16.029], [10.332, 9.861, 15.37], [8.757, 8.079, 18.248], [6.543, 8.035, 15.794], [3.59, 1.146, 18.039], [7.942, 9.537, 16.308], [4.506, 0.654, 16.15], [0.827, 4.317, 17.852], [4.42, 5.032, 16.252], [8.865, 0.947, 15.581], [3.52, 8.027, 15.605], [6.056, 4.686, 17.763], [6.182, 1.075, 17.675], [8.261, 2.98, 16.252], [5.949, 9.846, 19.683], [3.18, 3.24, 16.075], [0.102, 6.32, 16.324]]}, "structure_after_r2SCAN": {"cell_angstrom": [10.5, 10.5, 29.0], "elements": "Si O O O O Si O Si O O O O O O O O Si O O O O Si Si O Si Si Si Si O O O O O O O O O Si O O O Si Si O O O Si O Si Si Si Si O O Si O O O O O O O Si Si O O Si Si O Si O O Hf O O O Hf O O Hf O Hf Hf Hf O O O Hf Hf Hf O O O O O O O O O O O Hf O Hf Hf O O O Hf Hf O Hf O Hf O O O O O Hf Hf O O O O O Hf O O O O Hf Hf O Hf O O O O O O O Hf Hf Sc Sc O In O O Sc O O In O Sc Sc Sc O O O O O O", "tags": "11111001100110100000000001110111011111111100100110011011011010110000000121211111112121121212121212212222112111111121222221222111221221112222122211111111111111111111", "positions_angstrom": [[1.746, 9.591, 11.599], [5.995, 4.504, 11.646], [7.834, 9.726, 12.746], [2.271, 8.06, 11.058], [4.091, 0.348, 10.277], [8.188, 0.898, 6.913], [1.486, 5.811, 5.265], [4.085, 1.169, 11.655], [0.689, 6.125, 11.86], [5.612, 6.841, 7.261], [10.018, 4.666, 8.524], [8.073, 3.421, 10.102], [7.84, 7.084, 15.744], [2.063, 1.444, 7.884], [8.822, 8.944, 10.428], [3.98, 1.221, 5.936], [5.26, 0.381, 6.507], [0.76, 6.857, 7.58], [5.217, 0.581, 8.107], [10.128, 4.132, 6.017], [8.543, 2.496, 7.24], [6.962, 6.324, 8.06], [1.515, 7.2, 6.174], [6.756, 0.891, 6.101], [4.861, 9.972, 9.215], [2.106, 6.447, 11.108], [9.188, 2.272, 10.549], [7.22, 0.766, 12.488], [9.312, 0.175, 5.939], [3.967, 2.821, 11.537], [8.444, 5.626, 11.387], [3.445, 5.59, 11.59], [3.102, 7.544, 6.387], [0.11, 9.81, 12.119], [2.626, 11.024, 12.141], [3.168, 8.51, 17.516], [6.262, 9.41, 9.854], [0.106, 3.425, 13.152], [1.495, 10.296, 10.072], [10.218, 1.642, 9.425], [6.608, 5.546, 9.435], [2.909, 3.4, 14.185], [1.259, 4.335, 5.978], [4.125, 8.691, 8.522], [1.825, 5.754, 9.684], [7.865, 5.227, 7.194], [2.407, 1.551, 6.254], [9.273, 7.607, 12.785], [9.666, 6.093, 12.333], [0.943, 5.465, 8.401], [9.067, 4.085, 7.273], [7.744, 9.152, 9.231], [7.576, 1.634, 13.757], [0.387, 9.993, 7.804], [9.153, 9.072, 12.003], [9.754, 4.871, 13.503], [1.448, 0.438, 5.558], [8.176, 1.174, 11.204], [4.213, 4.321, 13.676], [7.754, 7.709, 8.492], [10.14, 2.992, 11.673], [8.077, 10.421, 8.259], [7.288, 4.743, 10.657], [4.419, 4.335, 12.013], [0.643, 8.482, 5.621], [5.111, 9.277, 6.182], [0.287, 9.986, 6.18], [4.492, 8.036, 7.065], [2.027, 2.975, 5.52], [0.948, 0.635, 8.805], [1.867, 4.512, 7.481], [2.608, 6.736, 15.452], [8.262, 10.378, 21.665], [8.514, 10.407, 19.526], [4.381, 10.371, 23.152], [5.788, 3.378, 19.098], [9.958, 1.613, 19.067], [5.593, 0.848, 12.251], [5.012, 7.194, 14.862], [1.561, 6.808, 17.147], [3.174, 5.324, 17.622], [4.517, 8.544, 19.012], [0.427, 1.616, 22.762], [1.992, 10.34, 17.784], [7.147, 1.629, 21.382], [8.514, 3.318, 19.428], [5.809, 6.876, 19.247], [5.678, 1.624, 22.776], [7.256, 6.883, 17.854], [3.019, 6.862, 21.671], [3.249, 10.356, 19.466], [1.572, 10.364, 23.19], [8.527, 6.874, 19.561], [4.381, 6.865, 23.153], [3.36, 6.896, 19.626], [1.573, 6.861, 23.19], [10.449, 2.25, 14.211], [6.826, 6.877, 23.204], [1.576, 3.362, 23.189], [0.624, 8.783, 17.318], [4.431, 5.121, 21.188], [0.429, 8.614, 22.767], [4.427, 1.619, 21.19], [0.428, 5.114, 22.766], [1.98, 3.377, 17.824], [0.542, 6.828, 19.048], [4.384, 3.373, 23.145], [6.031, 8.583, 17.339], [7.326, 3.338, 17.677], [9.988, 8.588, 19.154], [0.569, 3.373, 19.358], [4.697, 1.651, 19.073], [3.266, 3.373, 19.46], [9.943, 5.086, 19.103], [9.674, 1.628, 21.178], [8.448, 5.177, 17.707], [9.678, 8.622, 21.183], [4.431, 8.613, 21.193], [9.631, 10.377, 23.136], [5.678, 5.124, 22.778], [8.264, 6.877, 21.671], [2.467, 10.332, 15.768], [7.149, 8.625, 21.385], [6.827, 3.375, 23.198], [6.824, 10.375, 23.195], [0.864, 1.656, 17.505], [4.583, 5.207, 19.06], [3.275, 1.839, 14.162], [1.9, 1.614, 21.374], [9.632, 6.872, 23.144], [2.191, 9.151, 13.346], [8.262, 3.378, 21.667], [3.017, 10.365, 21.673], [0.55, 10.354, 19.304], [7.29, 10.337, 17.83], [4.987, 9.848, 14.887], [9.676, 5.126, 21.182], [1.905, 8.612, 21.381], [7.149, 5.131, 21.387], [1.901, 5.113, 21.376], [8.562, 1.538, 17.524], [9.635, 3.374, 23.138], [5.68, 8.621, 22.78], [3.017, 3.365, 21.668], [9.528, 8.655, 15.875], [1.398, 10.89, 14.168], [1.687, 3.801, 13.214], [9.156, 5.29, 15.638], [10.21, 10.318, 15.02], [8.569, 8.597, 17.744], [6.427, 8.536, 15.208], [3.399, 1.634, 17.514], [7.763, 10.061, 15.819], [4.422, 1.066, 15.732], [0.619, 4.865, 17.314], [4.24, 5.603, 15.731], [8.81, 1.403, 15.264], [3.35, 8.551, 14.884], [5.851, 5.215, 17.224], [6.014, 1.589, 17.173], [8.201, 3.465, 15.804], [5.747, 10.386, 19.166], [2.833, 3.825, 15.706], [-0.023, 6.859, 15.809]]}, "run_times": ["melt and quench of 2 cells with the learned potential PET-MAD, 64 runs (164 atoms): 2,433 to 5,319 s each on 4 vCPUs (AMD EPYC, Intel Xeon).", "r²SCAN relaxation, 126 runs (164 atoms): 102 to 1,076 s each on 16 vCPUs (AMD EPYC, Intel Xeon).", "HSE06 single point, 4 runs (164 atoms): 652 to 1,494 s each on 16 vCPUs (AMD EPYC, Intel Xeon)."]}